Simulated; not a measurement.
{"subject": "A step of wet etching: the Si–Si bond of Si(SiH₃)(OH)₂–SiH₃, attacked in water by OH⁻, with 3 further water molecules", "context": "The cluster is a free molecule that stands for one site of silicon, with no lattice to hold it. The etchant is met in TMAH, KOH and ammonia baths. Clusters and etchants are crossed systematically, so this needn't be a workable etch, and one step's rate isn't a film's etch rate.", "cluster_smiles": "O[Si:1](O)([SiH3])[SiH3:2]", "etchant_smiles": "[OH-:3]", "numbered_atoms": "1 is the centre, 2 leaves it, and 3 or an atom like it attacks. Protons on N, O, S and halogens are free to move, so the names are of the starting forms.", "total_charge": -1, "method": {"search": "A learned potential (OrbMol-v2), with a correction for the solvent that we fitted to DFT, searched at random for the complexes, intermediates and saddles, with protons passing directly or by way of the other molecules. It kept only paths on which the named etchant breaks the named bond, though a water may bind the centre too, and which leave the cluster's other bonds whole. So an attack by another of the molecules, on another bond or on a capping group may be faster. Most of that search ran on a quicker network that we taught to copy the potential, which then refined the lowest. All structures are closed shells, so no path by way of radicals, or of the solid's own electrons and holes, was searched.", "structures_and_vibrations": "B3LYP-D4 in PySCF, in a C-PCM continuum of water with SMD's radii (but at least 2 Å for metals), then converged the lowest candidates, followed each saddle downhill to both its ends by relaxations in short steps, and gave the vibrations, by differences of its forces. Its basis is def2-SVP on H to F, and def2-TZVP on heavier atoms without the main groups' f functions, with diffuse functions on N, chalcogens and halogens. Every structure, vibration and energy here is from DFT or beyond. ", "energies": "Final energies are single points by PySCF, in the def2-TZVPD basis with density fitting, in SMD's continuum of water at 25 °C, with SMD18's radii for Br and I and at least 2 Å for each metal. Elements past Kr have def2's scalar-relativistic core potentials, and there is no other relativity, no spin–orbit coupling and no counterpoise correction. The second continuum is C-PCM, with 1.2 times the van der Waals radii (1.32 Å for H, and at least 2.4 Å for metals) and no surface tensions. The values in a vacuum are on the same structures. There most ions with two or more negative charges don't bind their last electrons, which only the basis holds in. CCSD(T) is a composite estimate of its basis limit in a vacuum, with ωB97M-V's solvation energy added: Hartree–Fock in quadruple zeta, MP2's correlation extrapolated from triple and quadruple zeta (both by PySCF), and Psi4's DLPNO-CCSD(T) less its local MP2 in triple zeta, with its normal cut-offs, but for a tight one on pairs and looser ones on triples. The bases are jun-cc-pV(n+d)Z for H, B to F and Al to Cl, cc-pwCVnZ for the d block, and aug-cc-pwCVnZ less its highest diffuse shell for the heavier p block, with core potentials from Cu on. The d block's outer cores and the heavier p block's d shells are correlated, and other cores are frozen. On 14 small reactions of ours, the local approximation was 0.014 eV (0.6% of their mean size) from canonical CCSD(T) on average, and at most 0.04 eV (3%), and bound every complex a little too weakly.", "charges_and_bond_orders": "Charges, Wiberg's bond orders (both in intrinsic atomic orbitals) and frontier levels are ωB97M-V's in SMD. Atoms are numbered by their lines in that point's own structure, and angles are in degrees.", "free_energies": "A free energy adds to each method's energy the zero-point and thermal terms of a rigid rotor and harmonic oscillator, with Grimme's free-rotor entropy for soft modes, at 1 mol/L. Each state is the lowest arrangement that was found for it, with no symmetry number or entropy of conformers, so values are for one bond. Changes of conformer and of hydrogen bonds, the moves of protons away from an intermediate's centre or within the reactants' and products' complexes, and a metal's uptake of water are all taken to be fast.", "barriers_and_rates": "The barrier is the largest rise in free energy along the path, from the separate reactants, their complex, or any intermediate that is reached before that rise's top. B3LYP-D4, with estimated thermal terms, judges which minima off the path are so reached. But where such a minimum seemed deep enough to raise the barrier, and its way in lay within about 30 kJ/mol of that top, ωB97M-V at 25 °C settles it for all methods. Every method's barrier is along the path that is lowest by ωB97M-V, which needn't be its own lowest. Rates are Eyring's, with no tunnelling or recrossing. The continuum is that of pure water at 25 °C at every temperature, which is a rough stand-in for a hot or concentrated bath, and its own entropy is counted in the energy. Bringing molecules together costs a gas's entropy here, so a barrier from the separate reactants probably grows too fast with temperature, by roughly 15 kJ/mol in 100 K, and these rates give no reliable activation energy."}, "known_errors": "These calculations missed their check against measurements, in every method. On 31 measured rates of molecules in water, ωB97M-V's barriers are 13 kJ/mol (17%) off on average, which is over a hundredfold in rate. It orders 49 of 53 clearly different pairs of molecules' rates rightly, but its differences are about as far off as the measured ones are large. Against 19 etch rates of Si, Ge and their compounds, each taken as one site's barrier, it's 27 kJ/mol (30%) off, and orders only 16 of 21 clear pairs rightly, so it doesn't predict selectivities. Its 22 activation energies are 30 kJ/mol (51%) too low on average. No molecule tested an oxidation, fluoride's attack on Si, or any bond of Si or Ge but Si–O, and nothing tested HfO₂, ZrO₂, a low-k film or any III–V compound but AlN. For Si–Si and Si–H bonds, ωB97M-V's barriers are 4 kJ/mol (5%) off on average against five etch rates of silicon, in baths with no oxidant. Water's own path also runs in such a bath, so a barrier above water's doesn't mean that this etchant slows the step. In our own tests, three new searches in place of the one, with an earlier and less thorough way of following them up, moved 102 barriers by 4 kJ/mol (6%) on average, 13 of them by over 10, and by at most 26. Converging and vibrating the structures again in a triple-zeta basis on every atom moved 21 smaller cases' barriers by 1.2 kJ/mol (1.4%) on average, and by at most 4. The forces leave out the grid's response. Adding it, on a finer grid, moved 34 structures' free energies by 0.3 kJ/mol on average (0.4% of a typical barrier), and by at most 3.", "separate_reactants": {"about": "The zero of every level is the cluster alone at 1 mol/L, and the etchant together with its waters at 1 mol/L, each in the continuum.", "cluster": {"centre": "Si2", "centre's_charge": 1.08, "centre's_neighbours": [{"atoms": "Si2–Si5", "group": "SiH₃, which leaves", "length_ang": 2.353, "bond_order": 0.93, "charge": 0.33}, {"atoms": "Si2–O1", "group": "OH", "length_ang": 1.664, "bond_order": 0.75, "charge": -0.91, "hydrogen_bonds_accepted": 0, "angle_from_the_leaving_atom": 111}, {"atoms": "Si2–O3", "group": "OH", "length_ang": 1.664, "bond_order": 0.75, "charge": -0.91, "hydrogen_bonds_accepted": 0, "angle_from_the_leaving_atom": 104}, {"atoms": "Si2–Si4", "group": "SiH₃", "length_ang": 2.353, "bond_order": 0.93, "charge": 0.33, "angle_from_the_leaving_atom": 115}], "highest_filled_eV": -9.265, "lowest_empty_eV": 0.773}, "etchant_with_its_waters": {"molecules": "OH⁻ + 3 H₂O", "highest_filled_eV": -9.85}}, "mechanism": "associative: the centre takes a new group, and the bond breaks afterwards", "lowest_path_found": [{"point": "the reactants' complex", "molecules": "Si₃H₇O₂⁻ + 4 H₂O", "free_energy_at_25_C_kJ_per_mol": {"ωB97M-V": -10.8, "PBE0-D3(BJ)": -14.4, "r²SCAN-D4": -19.3, "LC-ωPBE-D3(BJ)": -4.4, "CCSD(T)": -11.1, "ωB97M-V in C-PCM": -16.5}, "energy_without_thermal_terms_by_ωB97M-V_kJ_per_mol": -83.8, "centre": "Si2", "centre's_charge": 1.09, "centre's_neighbours": [{"atoms": "Si2–Si5", "group": "SiH₃, which leaves", "length_ang": 2.371, "bond_order": 0.88, "charge": 0.26}, {"atoms": "Si2–O1", "group": "O", "length_ang": 1.606, "bond_order": 0.94, "charge": -1.07, "hydrogen_bonds_accepted": 2, "angle_from_the_leaving_atom": 110}, {"atoms": "Si2–O3", "group": "OH", "length_ang": 1.675, "bond_order": 0.71, "charge": -0.95, "hydrogen_bonds_accepted": 0, "angle_from_the_leaving_atom": 107}, {"atoms": "Si2–Si4", "group": "SiH₃", "length_ang": 2.365, "bond_order": 0.9, "charge": 0.29, "angle_from_the_leaving_atom": 110}]}, {"point": "saddle 1", "what": "Between the two ends of its descents, Si2–O8 forms.", "unstable_mode_per_cm": "43i", "that_mode_mostly_changes": ["Si2–O8"], "free_energy_at_25_C_kJ_per_mol": {"ωB97M-V": 33.4, "PBE0-D3(BJ)": 39.0, "r²SCAN-D4": 31.2, "LC-ωPBE-D3(BJ)": 41.5, "CCSD(T)": 40.2, "ωB97M-V in C-PCM": 28.2}, "energy_without_thermal_terms_by_ωB97M-V_kJ_per_mol": -44.1, "centre": "Si2", "centre's_charge": 1.08, "centre's_neighbours": [{"atoms": "Si2–Si5", "group": "SiH₃, which leaves", "length_ang": 2.347, "bond_order": 0.92, "charge": 0.31}, {"atoms": "Si2–O1", "group": "OH", "length_ang": 1.7, "bond_order": 0.68, "charge": -0.93, "hydrogen_bonds_accepted": 0, "angle_from_the_leaving_atom": 107}, {"atoms": "Si2–O3", "group": "OH", "length_ang": 1.676, "bond_order": 0.72, "charge": -0.9, "hydrogen_bonds_accepted": 1, "angle_from_the_leaving_atom": 112}, {"atoms": "Si2–Si4", "group": "SiH₃", "length_ang": 2.337, "bond_order": 0.93, "charge": 0.34, "angle_from_the_leaving_atom": 116}, {"atoms": "Si2–O8", "group": "OH", "length_ang": 2.501, "bond_order": 0.15, "charge": -0.91, "hydrogen_bonds_accepted": 2, "angle_from_the_leaving_atom": 77}]}, {"point": "intermediate 1", "what": "an adduct", "molecules": "Si₃H₉O₃⁻ + 3 H₂O", "free_energy_at_25_C_kJ_per_mol": {"ωB97M-V": 8.1, "PBE0-D3(BJ)": 13.8, "r²SCAN-D4": 7.6, "LC-ωPBE-D3(BJ)": 21.7, "CCSD(T)": 12.1, "ωB97M-V in C-PCM": 2.2}, "energy_without_thermal_terms_by_ωB97M-V_kJ_per_mol": -72.0, "centre": "Si2", "centre's_charge": 1.23, "centre's_neighbours": [{"atoms": "Si2–Si5", "group": "SiH₃, which leaves", "length_ang": 2.493, "bond_order": 0.74, "charge": 0.12}, {"atoms": "Si2–O1", "group": "OH", "length_ang": 1.717, "bond_order": 0.65, "charge": -0.88, "hydrogen_bonds_accepted": 1, "angle_from_the_leaving_atom": 94}, {"atoms": "Si2–O3", "group": "OH", "length_ang": 1.712, "bond_order": 0.66, "charge": -0.88, "hydrogen_bonds_accepted": 1, "angle_from_the_leaving_atom": 86}, {"atoms": "Si2–Si4", "group": "SiH₃", "length_ang": 2.379, "bond_order": 0.86, "charge": 0.25, "angle_from_the_leaving_atom": 90}, {"atoms": "Si2–O9", "group": "OH", "length_ang": 1.79, "bond_order": 0.51, "charge": -0.9, "hydrogen_bonds_accepted": 1, "angle_from_the_leaving_atom": 174}]}, {"point": "saddle 2", "what": "Between the two ends of its descents, Si2–Si5 breaks.", "unstable_mode_per_cm": "67i", "that_mode_mostly_changes": ["Si2–Si5"], "free_energy_at_25_C_kJ_per_mol": {"ωB97M-V": 10.3, "PBE0-D3(BJ)": 14.7, "r²SCAN-D4": 10.0, "LC-ωPBE-D3(BJ)": 26.5, "CCSD(T)": 14.1, "ωB97M-V in C-PCM": 3.3}, "energy_without_thermal_terms_by_ωB97M-V_kJ_per_mol": -66.0, "centre": "Si2", "centre's_charge": 1.29, "centre's_neighbours": [{"atoms": "Si2–Si5", "group": "SiH₃, which leaves", "length_ang": 2.676, "bond_order": 0.61, "charge": 0.0}, {"atoms": "Si2–O1", "group": "OH", "length_ang": 1.706, "bond_order": 0.66, "charge": -0.87, "hydrogen_bonds_accepted": 1, "angle_from_the_leaving_atom": 89}, {"atoms": "Si2–O3", "group": "OH", "length_ang": 1.754, "bond_order": 0.55, "charge": -0.9, "hydrogen_bonds_accepted": 1, "angle_from_the_leaving_atom": 177}, {"atoms": "Si2–Si4", "group": "SiH₃", "length_ang": 2.357, "bond_order": 0.88, "charge": 0.27, "angle_from_the_leaving_atom": 85}, {"atoms": "Si2–O6", "group": "OH", "length_ang": 1.697, "bond_order": 0.68, "charge": -0.87, "hydrogen_bonds_accepted": 1, "angle_from_the_leaving_atom": 89}]}, {"point": "intermediate 2", "what": "an intermediate with the bond broken and a new group on the centre", "molecules": "Si₂H₆O₃ + SiH₃⁻ + 3 H₂O", "free_energy_at_25_C_kJ_per_mol": {"ωB97M-V": -27.8, "PBE0-D3(BJ)": -20.2, "r²SCAN-D4": -25.4, "LC-ωPBE-D3(BJ)": -4.6, "CCSD(T)": -20.7, "ωB97M-V in C-PCM": -35.5}, "energy_without_thermal_terms_by_ωB97M-V_kJ_per_mol": -91.1, "centre": "Si2", "centre's_charge": 1.56, "centre's_neighbours": [{"atoms": "Si2–Si5", "group": "SiH₃, which leaves", "length_ang": 4.084, "bond_order": 0, "charge": -0.27}, {"atoms": "Si2–O1", "group": "OH", "length_ang": 1.64, "bond_order": 0.77, "charge": -0.94, "hydrogen_bonds_accepted": 0, "angle_from_the_leaving_atom": 51}, {"atoms": "Si2–O3", "group": "OH", "length_ang": 1.659, "bond_order": 0.7, "charge": -0.91, "hydrogen_bonds_accepted": 1, "angle_from_the_leaving_atom": 95}, {"atoms": "Si2–Si4", "group": "SiH₃", "length_ang": 2.348, "bond_order": 0.88, "charge": 0.24, "angle_from_the_leaving_atom": 73}, {"atoms": "Si2–O6", "group": "OH", "length_ang": 1.639, "bond_order": 0.78, "charge": -0.94, "hydrogen_bonds_accepted": 0, "angle_from_the_leaving_atom": 153}], "imaginary_modes_counted_as_real_per_cm": ["5i"]}, {"point": "saddle 3", "what": "Between the two ends of its descents, H19 moves from O7 to Si5.", "unstable_mode_per_cm": "1021i", "that_mode_mostly_changes": ["O7–H19", "Si5–H19"], "free_energy_at_25_C_kJ_per_mol": {"ωB97M-V": -15.8, "PBE0-D3(BJ)": -11.0, "r²SCAN-D4": -23.1, "LC-ωPBE-D3(BJ)": 3.9, "CCSD(T)": -9.1, "ωB97M-V in C-PCM": -25.7}, "energy_without_thermal_terms_by_ωB97M-V_kJ_per_mol": -74.2, "centre": "Si2", "centre's_charge": 1.51, "centre's_neighbours": [{"atoms": "Si2–Si5", "group": "SiH₃, which leaves", "length_ang": 4.084, "bond_order": 0, "charge": -0.07}, {"atoms": "Si2–O1", "group": "OH", "length_ang": 1.648, "bond_order": 0.77, "charge": -0.94, "hydrogen_bonds_accepted": 0, "angle_from_the_leaving_atom": 116}, {"atoms": "Si2–O3", "group": "OH", "length_ang": 1.677, "bond_order": 0.69, "charge": -0.9, "hydrogen_bonds_accepted": 1, "angle_from_the_leaving_atom": 133}, {"atoms": "Si2–Si4", "group": "SiH₃", "length_ang": 2.346, "bond_order": 0.9, "charge": 0.28, "angle_from_the_leaving_atom": 72}, {"atoms": "Si2–O7", "group": "OH", "length_ang": 1.621, "bond_order": 0.83, "charge": -0.96, "hydrogen_bonds_accepted": 1, "angle_from_the_leaving_atom": 42}], "other_changing_bonds": [{"atoms": "Si5–H19", "length_ang": 1.899, "bond_order": 0.48}, {"atoms": "O7–H19", "length_ang": 1.182, "bond_order": 0.44}]}, {"point": "the products' complex", "molecules": "Si₂H₅O₃⁻ + SiH₄ + 3 H₂O", "free_energy_at_25_C_kJ_per_mol": {"ωB97M-V": -125.6, "PBE0-D3(BJ)": -104.3, "r²SCAN-D4": -120.5, "LC-ωPBE-D3(BJ)": -109.3, "CCSD(T)": -121.6, "ωB97M-V in C-PCM": -124.3}, "energy_without_thermal_terms_by_ωB97M-V_kJ_per_mol": -185.6, "centre": "Si2", "centre's_charge": 1.52, "centre's_neighbours": [{"atoms": "Si2–Si5", "group": "SiH₄, which leaves", "length_ang": 4.328, "bond_order": 0, "charge": 0.57}, {"atoms": "Si2–O1", "group": "OH", "length_ang": 1.683, "bond_order": 0.67, "charge": -0.94, "hydrogen_bonds_accepted": 0}, {"atoms": "Si2–O3", "group": "OH", "length_ang": 1.657, "bond_order": 0.73, "charge": -0.95, "hydrogen_bonds_accepted": 0}, {"atoms": "Si2–Si4", "group": "SiH₃", "length_ang": 2.354, "bond_order": 0.87, "charge": 0.24}, {"atoms": "Si2–O6", "group": "O", "length_ang": 1.593, "bond_order": 0.97, "charge": -1.08, "hydrogen_bonds_accepted": 2}]}], "barrier": {"at_25_C_kJ_per_mol": {"ωB97M-V": 44.3, "PBE0-D3(BJ)": 53.4, "r²SCAN-D4": 50.4, "LC-ωPBE-D3(BJ)": 45.9, "CCSD(T)": 51.3, "ωB97M-V in C-PCM": 44.7}, "range_over_the_methods_kJ_per_mol": 9.1, "that_range_as_percent_of_ωB97M-V's_barrier": 21, "by_ωB97M-V_it_runs": "from the reactants' complex to saddle 1", "its_parts_by_ωB97M-V_kJ_per_mol": {"energy_in_a_vacuum": 38.7, "the_continuum": 1.0, "zero_point_energy": -1.2, "thermal_enthalpy": -3.5, "minus_T_times_entropy": 9.3}, "the_same_rise_by_the_structures'_B3LYP-D4_kJ_per_mol": 57.9}, "rates": [{"celsius": 25, "barrier_by_ωB97M-V_kJ_per_mol": 44.3, "log10_of_the_rate_per_second_with_1_mol_per_L_of_etchant": {"ωB97M-V": 5.0, "PBE0-D3(BJ)": 3.4, "r²SCAN-D4": 4.0, "LC-ωPBE-D3(BJ)": 4.8, "CCSD(T)": 3.8, "ωB97M-V in C-PCM": 5.0}, "log10_of_the_dilute_rate_constant_from_the_separate_reactants_by_ωB97M-V_L_per_mol_s": 6.9}, {"celsius": 80, "barrier_by_ωB97M-V_kJ_per_mol": 45.4, "log10_of_the_rate_per_second_with_1_mol_per_L_of_etchant": {"ωB97M-V": 6.2, "PBE0-D3(BJ)": 4.8, "r²SCAN-D4": 5.2, "LC-ωPBE-D3(BJ)": 5.0, "CCSD(T)": 5.1, "ωB97M-V in C-PCM": 6.1}}], "net_reaction": {"about": "That bond's reaction with the neutral reagent, between separate molecules in the continuum with no explicit water, each at 1 mol/L but for water, which is pure. Against eight measured equilibria, ωB97M-V's net reactions are 28 kJ/mol (109%) too favourable for the four in which HF replaces a borate's OH, and 6 (47%) off on average for the rest.", "smiles": "O + O[Si](O)([SiH3])[SiH3] >> O[Si](O)(O)[SiH3] + [SiH4]", "free_energy_at_25_C_kJ_per_mol": {"ωB97M-V": -127.6, "PBE0-D3(BJ)": -106.6, "r²SCAN-D4": -122.2, "LC-ωPBE-D3(BJ)": -113.1, "CCSD(T)": -122.5, "ωB97M-V in C-PCM": -131.7}, "energy_without_thermal_terms_by_ωB97M-V_kJ_per_mol": -112.7}, "starts_in_the_search": 9606, "series": ["Si–SiH₃, with OH or SiH₃ on the centre, in which what changes is the number of SiH₃ groups on the centre", "Si(SiH₃)–SiH₃, with H or OH on the centre, in which what changes is the number of OH groups on the centre", "Si(SiH₃)–SiH₃, with OH or F on the centre, in which what changes is the number of F groups on the centre", "M(OH)₂ with two M′H₃ groups, one of which leaves, in which what changes is the elements M and M′", "Si(SiH₃)(OH)₂–SiH₃ with each etchant"], "structures_ang": {"the separate cluster": ["O -1.272 -1.494 0.429", "Si -0.250 -0.180 0.429", "O -0.117 0.490 1.946", "Si -1.259 1.321 -1.077", "Si 1.951 -0.820 -0.104", "H -1.014 -2.288 0.924", "H -0.899 0.903 2.347", "H -2.605 1.724 -0.587", "H -0.422 2.542 -1.217", "H -1.409 0.693 -2.417", "H 2.867 0.349 -0.034", "H 1.998 -1.378 -1.482", "H 2.433 -1.861 0.844"], "the reactants' complex": ["O -1.218 -0.067 -0.240", "Si -0.407 0.385 1.070", "O 1.226 0.020 0.998", "Si -1.142 -0.727 3.022", "Si -0.596 2.732 1.354", "O -0.362 1.173 -2.401", "O 2.183 0.433 -1.547", "O -0.679 -2.420 -1.240", "O 1.907 -2.272 -2.060", "H -0.754 0.730 -1.582", "H 1.650 0.209 0.121", "H -1.052 -2.210 2.879", "H -2.568 -0.405 3.319", "H -0.355 -0.355 4.234", "H -0.036 3.471 0.184", "H -2.017 3.169 1.496", "H 0.124 3.232 2.562", "H -0.580 2.112 -2.311", "H 2.164 -0.522 -1.799", "H 1.349 0.792 -1.931", "H -0.805 -3.071 -0.535", "H -0.904 -1.525 -0.820", "H 0.959 -2.369 -1.775", "H 1.914 -2.513 -2.998"], "saddle 1": ["O 2.254 -1.297 1.609", "Si 1.208 -0.546 0.499", "O 0.600 0.703 1.437", "Si -0.205 -2.336 -0.010", "Si 2.542 0.237 -1.266", "O -2.948 0.402 -0.316", "O -2.089 0.427 2.345", "O -0.484 0.337 -1.118", "O -0.263 2.721 -0.244", "H 2.963 -0.745 1.974", "H 0.299 1.504 0.943", "H -0.162 -2.634 -1.468", "H -1.620 -2.103 0.377", "H 0.208 -3.599 0.678", "H 4.002 0.022 -1.024", "H 2.217 -0.478 -2.532", "H 2.363 1.694 -1.511", "H -3.364 -0.451 -0.505", "H -1.127 0.472 2.167", "H -2.478 0.407 1.439", "H -0.369 0.093 -2.046", "H -1.997 0.322 -0.680", "H -1.155 3.014 -0.006", "H -0.394 1.835 -0.742"], "intermediate 1": ["O 1.199 -0.813 0.603", "Si -0.453 -0.551 0.215", "O -1.002 0.978 -0.324", "Si -1.978 -2.362 0.446", "Si -1.034 0.244 2.505", "O 0.966 2.961 0.150", "O 1.391 0.606 -3.068", "O 2.854 1.033 -0.730", "O -0.113 -0.969 -1.492", "H 1.412 -0.704 1.541", "H -1.058 1.046 -1.291", "H -1.722 -3.560 -0.414", "H -2.065 -2.868 1.850", "H -3.359 -1.902 0.103", "H -2.523 0.268 2.713", "H -0.599 1.621 2.925", "H -0.548 -0.631 3.630", "H 0.203 2.353 0.047", "H 0.853 1.378 -3.299", "H 2.460 0.965 -1.630", "H 1.723 2.401 -0.130", "H 2.368 0.340 -0.229", "H 0.793 0.031 -2.513", "H 0.233 -1.866 -1.608"], "saddle 2": ["O -0.762 1.150 0.289", "Si -0.023 -0.007 -0.723", "O -1.095 -1.283 -0.175", "Si -0.663 -0.086 -2.990", "Si 1.715 1.869 -1.509", "O 1.283 -0.908 -0.120", "O 1.328 -2.360 2.281", "O -1.432 -1.867 2.474", "O -1.381 0.899 2.964", "H -0.413 2.048 0.194", "H -2.005 -1.171 -0.484", "H 0.455 -0.663 -3.792", "H -1.887 -0.874 -3.342", "H -0.881 1.296 -3.511", "H 1.207 3.284 -1.355", "H 2.151 1.844 -2.952", "H 3.042 1.930 -0.784", "H 2.137 -0.461 -0.195", "H 0.377 -2.278 2.514", "H 1.374 -1.877 1.428", "H -1.338 -1.708 1.499", "H -1.457 -0.953 2.831", "H -1.143 1.005 2.011", "H -0.589 1.175 3.449"], "intermediate 2": ["O -1.514 -1.277 -1.330", "Si -0.413 -0.084 -1.092", "O 1.033 -0.667 -0.525", "Si -1.197 1.528 0.425", "Si -2.711 -2.071 1.637", "O -0.128 0.529 -2.585", "O 1.862 2.348 -2.734", "O 0.975 -1.724 1.949", "O 3.263 0.912 -0.873", "H -1.958 -1.597 -0.474", "H 1.035 -1.054 0.393", "H -0.383 2.773 0.322", "H -2.616 1.892 0.165", "H -1.094 1.041 1.827", "H -1.597 -2.177 2.690", "H -3.450 -3.335 2.068", "H -3.564 -1.076 2.420", "H 0.571 1.231 -2.673", "H 1.612 3.199 -2.343", "H 2.462 1.923 -2.071", "H 0.035 -1.880 2.175", "H 1.284 -1.090 2.615", "H 3.973 0.380 -1.263", "H 2.519 0.279 -0.722"], "saddle 3": ["O -1.852 0.818 -0.183", "Si -0.691 -0.298 -0.535", "O -1.075 -1.732 0.247", "Si -0.737 -0.562 -2.865", "Si 2.795 1.191 -2.054", "O -2.330 1.136 2.479", "O 0.788 0.086 0.007", "O 1.537 0.053 2.590", "O -0.914 -1.142 3.055", "H -2.066 0.981 0.774", "H -1.958 -2.096 0.077", "H -2.080 -1.017 -3.325", "H -0.428 0.716 -3.561", "H 0.259 -1.576 -3.303", "H 2.430 2.496 -2.734", "H 3.084 0.334 -3.270", "H 4.211 1.511 -1.614", "H -3.262 1.020 2.717", "H 1.567 0.513 -0.774", "H 2.301 -0.537 2.667", "H 1.318 0.068 1.618", "H -1.015 -1.518 2.156", "H -1.876 0.313 2.797", "H -0.005 -0.758 3.033"], "the products' complex": ["O 2.748 1.535 -0.187", "Si 1.526 0.391 -0.016", "O 1.091 0.063 -1.582", "Si 2.514 -1.590 0.784", "Si -2.275 -1.620 -0.504", "O 0.350 0.908 0.926", "O -0.831 1.750 -2.584", "O -1.595 2.330 -0.047", "O -0.406 -0.558 2.984", "H 3.008 1.993 0.627", "H -0.852 1.771 0.364", "H 1.534 -2.701 0.937", "H 3.596 -2.090 -0.114", "H 3.137 -1.377 2.122", "H -2.804 -0.476 0.277", "H -1.086 -2.185 0.175", "H -1.912 -1.169 -1.868", "H -3.326 -2.666 -0.601", "H -1.184 2.033 -1.699", "H -0.452 2.552 -2.973", "H -0.671 -1.413 2.617", "H -2.415 1.865 0.175", "H 0.426 0.668 -1.998", "H -0.123 -0.015 2.186"]}, "run_times": ["search by a learned potential (OrbMol-v2) plus a model of solvation (24 atoms): 550 s on 32 vCPUs (Intel Xeon).", "convergence of saddles, with the descents to their ends, by B3LYP-D4 in C-PCM water, in PySCF, 3 runs (24 atoms): 393 to 547 s each on 8 vCPUs (AMD EPYC).", "relaxation of the lowest candidates by B3LYP-D4 in C-PCM water, in PySCF, 4 runs (24 atoms): 289 to 454 s each on 8 vCPUs (AMD EPYC, Intel Xeon).", "vibrations by B3LYP-D4 in C-PCM water, in PySCF, 7 runs (24 atoms): 513 to 792 s each on 16 vCPUs (AMD EPYC).", "search by a learned potential (OrbMol-v2) plus a model of solvation, 3 runs (11 to 13 atoms): 25 to 298 s each on 16 vCPUs (AMD EPYC).", "relaxation of the lowest candidates by B3LYP-D4 in C-PCM water, in PySCF, 5 runs (3 to 13 atoms): 15 to 108 s each on 4 vCPUs (AMD EPYC).", "vibrations by B3LYP-D4 in C-PCM water, in PySCF, 5 runs (3 to 13 atoms): 7 to 368 s each on 4 vCPUs (AMD EPYC).", "search by a learned potential (OrbMol-v2) plus a model of solvation, 2 runs (3 to 5 atoms): 10 to 16 s each on 4 vCPUs (AMD EPYC).", "def2-TZVPD single points in PySCF, in four functionals in SMD water, and in ωB97M-V also in C-PCM and a vacuum, 12 runs (3 to 24 atoms): 18 to 792 s each on 4 vCPUs (AMD EPYC, Intel Xeon)."]}